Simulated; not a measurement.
{"formula": "LiTl3Co2Cl8", "space_group": "P-3m1", "property": "magnetic ground state among collinear orders", "method": {"name": "r²SCAN+U+rVV10 (U = 2.3 eV on Co)", "program": "dft", "known_error": "On oxides and halides with a U in our tests, it told rightly whether a magnet has a net moment or is an antiferromagnet in 158 of 184, missed measured ordered moments by 0.3 μB on average, and gave an order to 10 of 11 that really have none. Its competing phases and elements may have used any of our builds. Put on one zero, their energies agreed within 0.13 meV per atom in nine of ten, but about one magnetic run in fifty ended in another state."}, "notes": ["The moments are spins alone, and a site's is that within a sphere whose radius is about 0.4 of its atom's shortest bond.", "A label such as Cl1 counts that element's sites, in the structure's order.", "The values with spin–orbit coupling rest on a further run, with no atom moved and the spins started along c. All the others leave it out.", "In our tests on five chlorides and bromides, the gap in r²SCAN with a U was up to 1.5 eV too narrow."], "caution": "Some of these results are doubtful; see the notes after them.", "values": {"magnetic_order": "antiferromagnetic", "kind_of_order_is_decided_in_this_method": true, "net_moment_μB_per_formula_unit": 0.0, "site_moments_μB": {"Co": [2.56, -2.56], "Cl1": [0.04, -0.04], "Cl2": [0.04, -0.04]}, "with_spin_orbit": {"sizes_of_spin_moments_μB": {"Co": 2.56}}, "without_it_on_the_same_k_points": {"sizes_of_spin_moments_μB": {"Co": 2.56}}, "list_of_orders": [{"order": "the ground state's order (spins opposed in 2/3 of the Co–Co pairs at 5.45 Å and 2/3 at 6.49 Å)", "energy_meV_per_magnetic_atom": -2.1}, {"order": "spins opposed in 1/3 of the Co–Co pairs at 5.45 Å and 2/3 at 6.49 Å", "energy_meV_per_magnetic_atom": -1.9}, {"order": "spins opposed in 1/3 of the Co–Co pairs at 5.45 Å and 1/3 at 6.49 Å", "energy_meV_per_magnetic_atom": -1.8}, {"order": "spins opposed in 2/3 of the Co–Co pairs at 5.45 Å and 1/3 at 6.49 Å", "energy_meV_per_magnetic_atom": -1.8}, {"order": "spins opposed in all of the Co–Co pairs at 5.45 Å and all at 6.49 Å", "energy_meV_per_magnetic_atom": -1.0}, {"order": "parallel spins", "energy_meV_per_magnetic_atom": 0}]}, "structure": {"cell": {"a": 6.938, "c": 8.803}, "sites": [["Li", "1a", 0, 0, 0], ["Tl", "1b", 0, 0, 0.5], ["Tl", "2d", "1/3", "2/3", 0.121], ["Co", "2d", "1/3", "2/3", 0.71], ["Cl", "2d", "1/3", "2/3", 0.457], ["Cl", "6i", 0.1611, 0.8389, 0.8152]], "relaxed_in": "r²SCAN+U+rVV10 (U = 2.3 eV on Co)", "starting_structure": "a calculated one from the Alexandria database"}, "ground_state": {"method": "r²SCAN+U+rVV10", "program": "dft", "energy_above_hull_meV_per_atom": 47}, "notes_on_the_results": {"notes": ["By their coarse meshes of k-points, the list's energies can be several meV off.", "Spins are opposed in 2/3 of the Co–Co pairs at 5.45 Å and in 2/3 at 6.49 Å. The spins form alternating (110) layers, 3.5 Å apart.", "This is the lowest state found from nine collinear starts. The list's distances and energies, per Co, are from rougher runs with fewer k-points, on the structure relaxed from parallel spins. With the full k-points, and relaxed only where that promised a gain, this state lies 2.1 meV per Co below parallel spins. Relaxing this order promised next to no gain, so its structure is the one to which the parallel start relaxed. The list leaves out further states, from −0.6 up.", "The electrons with a U may settle in several states, and this is the lowest that a search found in this cell."]}}